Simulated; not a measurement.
{"formula": "CoGa2O4", "space_group": "Imma", "property": "the electronic and static permittivities, Born charges and optical vibrations at Γ", "method": {"name": "the dielectric response, starting from the crystal as relaxed in r²SCAN+D4", "program": "our DFT code", "run_in": "r²SCAN+D4, with HSE06's ε∞", "as_run": ["Our DFT code calculated the vibrations at Γ and the Born charges in r²SCAN+D4, from the forces and the Berry phases with atoms moved, for the relaxed crystal, in its magnetic order. Perturbation theory here doesn't take that functional with spin, so the electronic permittivity is HSE06's, on the same structure. In our tests HSE06's electronic permittivity was 5% below the measured one in MnO, and 7 to 25% below PBEsol+U's in four oxides."], "by_quantity": ["birefringence: HSE06, on the structure from r²SCAN+D4, of the electrons alone, at long wavelengths; in size", "electronic permittivity: HSE06, on the structure from r²SCAN+D4", "refractive index: HSE06, on the structure from r²SCAN+D4, of the electrons alone, at long wavelengths"], "in_general": "Perturbation theory gives the electronic permittivity and, except in most magnets, the Born charges. Where it can't take the ground state's functional, another stands in. Harmonic vibrations give the ions' part. Against measurements, r²SCAN's electronic permittivity was typically 5% off (HSE06's 2%), at worst 31% high or 66% low, and the top frequency 3%. Across 120 crystals, r²SCAN's static permittivity was typically 4% off below 20, and 21% above. Our DFT code gives the electrons' response and force constants. A repeat uses VASP. Our own scripts take slopes where runs give only forces or Berry phases, impose symmetry and sum rules, find the modes, and apply Gonze and Lee's formulas.", "caveats": ["The real crystal is a cubic spinel with somewhat over half its Co on octahedral sites, mixed with Ga, and the rest on tetrahedral ones. This is an ordered model with all of it on octahedral sites, in Imma, whose a and b axes lie at 45° to the cube's."]}, "notes": ["Our DFT code calculated the vibrations at Γ and the Born charges in r²SCAN+D4, from the forces and the Berry phases with atoms moved, for the relaxed crystal, in its magnetic order. Perturbation theory here doesn't take that functional with spin, so the electronic permittivity is HSE06's, on the same structure. In our tests HSE06's electronic permittivity was 5% below the measured one in MnO, and 7 to 25% below PBEsol+U's in four oxides."], "structure": {"cell": {"a": 5.763, "b": 5.912, "c": 8.356}, "sites": [["Co", "4c", 0.25, 0.25, 0.25], ["Ga", "4a", 0, 0, 0], ["Ga", "4e", 0, 0.25, 0.6344], ["O", "8h", 0, 0.0049, 0.2349], ["O", "8i", 0.2352, 0.25, 0.998]], "relaxed_in": "r²SCAN+D4", "starting_structure": "a calculated one from the Alexandria database"}, "values": {"electronic_permittivity": "3.89 (in HSE06, on the structure from r²SCAN+D4)", "static_permittivity": 10.4, "refractive_index": "1.973 (in HSE06, on the structure from r²SCAN+D4)", "birefringence": "0.021 (in HSE06, on the structure from r²SCAN+D4)", "lowest_optical_vibration_at_Γ_in_cm⁻¹": "140 (in r²SCAN+D4)", "highest_vibration_at_Γ_without_the_longitudinal_shift_in_cm⁻¹": "714 (in r²SCAN+D4)", "highest_vibration_at_Γ_with_the_longitudinal_shift_in_cm⁻¹": 721}, "notes_on_the_results": {"notes": ["Electronic permittivity ε∞, with the ions held: 3.86 along a, 3.94 along b and 3.87 along c, with a mean of 3.89. Well below the gap and above the vibrations, the mean gives a refractive index of 1.973, and the birefringence is 0.021.", "Born charges in e, as means over directions: Co +2.07 (principal values +1.77, +2.20 and +2.24), Ga1 +3.26, Ga2 +3.07, O1 −2.08 (principal values −2.50, −1.92 and −1.81), O2 −2.12 (principal values −2.62, −1.96 and −1.78).", "Static permittivity, with the ions free and the cell held: 11.2 along a, 10.5 along b and 9.35 along c, with a mean of 10.4. Of the 6.47 that the ions add to the mean, 1.48 comes from the vibration at 372 cm⁻¹ (kinetic energy 63% O and 33% Co), 1.44 from that at 389 cm⁻¹ (62% O and 37% Ga) and 1.22 from that at 398 cm⁻¹ (71% O, 17% Co and 12% Ga). The lowest vibration that adds 0.1 or more is at 174 cm⁻¹ (44% Co, 44% Ga and 12% O), and adds 0.11. The polar vibrations' mean frequency, weighted by what each adds and taken over inverse squares, is 336 cm⁻¹. That leaves out those under 150 cm⁻¹, which together add only 0.06.", "Optical vibrations at Γ, without the longitudinal shift, run from 140 to 714 cm⁻¹, and number 39. The lowest one's kinetic energy is 71% Co and 22% Ga, and the highest one's 100% O. With the field that a long polar wave brings, the highest frequency in any direction is 721 cm⁻¹, and that vibration's kinetic energy is 81% O and 15% Ga.", "For comparison, the crystal was relaxed again and calculated wholly in PBEsol, with a U of 3.32 eV on Co, without dispersion forces. Its volume there is 0.9% larger. That gives a mean electronic permittivity of 4.69 and a static one of 11.4, with the lowest vibration at 136 cm⁻¹."]}, "run_times": {"this_calculation": ["Our DFT code, r²SCAN+D4 finite-difference Γ-point phonons with their ground state (28 atoms, 90 k-points, spin-polarised): 22 min on 16 vCPUs (AMD EPYC).", "Our DFT code, r²SCAN+D4 single point with Berry-phase polarisation, 16 runs (28 atoms, 245 k-points, spin-polarised): 2.0 to 18 min each on 16 vCPUs, summing to 2.1 h.", "Our DFT code, HSE06 single point (28 atoms, 36 k-points, spin-polarised): 4.4 min on 16 vCPUs (AMD EPYC).", "Our DFT code, HSE06 DFPT permittivity and Born charges with their ground state (28 atoms, 36 k-points, spin-polarised): 29 min on 32 vCPUs (AMD EPYC).", "Our DFT code, PBEsol+U single point, 2 runs (28 atoms, 36 k-points, spin-polarised): 18 to 24 s each on 4 vCPUs (AMD EPYC).", "Our DFT code, PBEsol+U single point (28 atoms, 150 k-points, spin-polarised): 25 s on 16 vCPUs (AMD EPYC).", "Our DFT code, PBEsol+U search for the lowest filling of the orbitals (28 atoms, 8 k-points, spin-polarised, light settings): 56 s on 4 vCPUs (AMD EPYC).", "Our DFT code, PBEsol+U relaxation (28 atoms, 36 k-points, spin-polarised, 6 steps): 45 s on 16 vCPUs (AMD EPYC).", "Our DFT code, PBEsol+U single point with band energies, 2 runs (28 atoms, 150 k-points, spin-polarised): 26 s (bands at 72 k-points) and 26 s (bands at 4 k-points) on 16 vCPUs (AMD EPYC).", "Our DFT code, PBEsol+U DFPT Γ-point phonons, permittivity and Born charges with their ground state (28 atoms, 90 k-points, 360-point k-mesh for the field's response in a reduced basis, spin-polarised): 1.8 h on 16 vCPUs (Intel Xeon).", "Together these used 86 vCPU-hours."]}}